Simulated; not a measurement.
{"material": "amorphous Sc₀.₆B₀.₄O₁.₅ on 4H-SiC", "family": "amorphous insulators on GaN and silicon carbide", "design": {"channel": "4H-SiC", "host": "Sc", "guest": "B", "share": 0.4, "nitrogen": 0}, "what": "one periodic stack of amorphous Sc₀.₆B₀.₄O₁.₅ and 4H-SiC(0001), with two interfaces", "formula": "Sc25B17C120H24O75Si120", "method": "Quenched from the melt with the learned potential PET-MAD, and partly relaxed in r²SCAN with the channel's inner planes held. The barriers use this stack's line-up, HSE06 edges for the channel, and dielectric-dependent PBE0 edges for the vibrating glass. The channel is two mirrored halves, whose backs are capped with hydrogen and face each other across a gap.", "check_against_measurements": {"summary": "Barriers for holes were compared with 18 photoemission values from three groups, mostly of simple oxides on GaN. A change of insulator within one group's values was 0.63 eV off, against 1.03 eV for predicting no change, but among the metal oxides alone it was hardly better than predicting no change. Barriers for electrons failed the same check (1.6 eV off, no better than no change), and oxynitrides, the interface's own dipole and the other properties are unchecked.", "properties": {"barrier for holes": {"bar": "missed, with an error in a change of 0.63 eV, where 0.5 was allowed and predicting no change gives 1.03", "least_change_taken_as_resolved": "0.65 eV"}}, "failed": {"barrier for electrons": "an error in a change of 1.63 eV, against a bar of 0.50 and 1.60 for predicting no change"}}, "known_limit": "Against 12 measured cases on GaN and SiC, ten of this method's conduction edges were within about 0.8 eV, as often high as low. MgO's was about 3 eV too low, and that of an oxide of Al and Ti 1.5 eV too high. So a change in the barrier for electrons between insulators was no better than predicting none.", "caveats": ["By our own rule, a cell is partly crystallised if its cations' strongest Bragg peak is over half a perfect crystal's. Glassy ones have 0.15 to 0.4 of it, and some lie between.", "The hybrid's gaps of these glasses can miss those of real films by about 2 eV either way. Silica's is 9.9 eV against a measured 8.9 (Afanas'ev and Stesmans, 2000), and MgO's barriers on GaN are 2.3 eV for holes and 0.1 for electrons, against a measured 1.2 and 2.8 (Supardan and colleagues, 2019)."], "quench_ps": 13.8, "partly_crystallised": false, "strongest_bragg_peak_of_the_cations": 0.197, "barriers_ev": {"electrons": 1.25, "holes": 2.606}, "r2scan_gap_at_one_k_point_ev": 1.787, "largest_force_left_ev_angstrom": 0.053, "structure_from_learned_potential": {"lattice_angstrom": [[9.228, 5.328, 0.0], [-9.228, 5.328, 0.0], [0.0, 0.0, 44.794]], "sites_fractional": [["Si", 0.9993, 0.5003, 0.6112], ["Si", 0.1666, 0.8358, 0.6117], ["Si", 0.9999, 0.0035, 0.6112], ["Si", 0.1693, 0.3394, 0.6144], ["Si", 0.3365, 0.6699, 0.6113], ["Si", 0.3332, 0.1684, 0.6137], ["Si", 0.4986, 0.4978, 0.6131], ["Si", 0.6697, 0.8417, 0.6117], ["Si", 0.4988, 0.0014, 0.6127], ["Si", 0.6615, 0.3318, 0.612], ["Si", 0.8343, 0.6702, 0.6105], ["Si", 0.8347, 0.1699, 0.6114], ["C", 0.1676, 0.6683, 0.5982], ["C", 0.3326, 0.0021, 0.5984], ["C", 0.1679, 0.171, 0.5992], ["C", 0.3353, 0.5028, 0.5983], ["C", 0.5006, 0.8359, 0.5975], ["C", 0.4984, 0.3335, 0.5978], ["C", 0.6654, 0.6689, 0.599], ["C", 0.8352, 0.0036, 0.5967], ["C", 0.6658, 0.1681, 0.5983], ["C", 0.8313, 0.4996, 0.598], ["C", 0.0012, 0.8365, 0.5972], ["C", 0.0025, 0.3365, 0.5981], ["Si", 0.167, 0.6669, 0.5557], ["Si", 0.3332, 0.0006, 0.5561], ["Si", 0.1671, 0.1679, 0.5564], ["Si", 0.3336, 0.5002, 0.5561], ["Si", 0.5001, 0.8337, 0.5556], ["Si", 0.4994, 0.3331, 0.5559], ["Si", 0.6658, 0.6668, 0.5561], ["Si", 0.8336, 0.0005, 0.5553], ["Si", 0.6662, 0.1668, 0.556], ["Si", 0.8326, 0.4993, 0.5556], ["Si", 0.0004, 0.8342, 0.5554], ["Si", 0.0009, 0.3338, 0.5559], ["C", 0.1667, 0.5, 0.5416], ["C", 0.3333, 0.8333, 0.5416], ["C", 0.1667, 1.0, 0.5416], ["C", 0.3333, 0.3333, 0.5416], ["C", 0.5, 0.6667, 0.5416], ["C", 0.5, 0.1667, 0.5416], ["C", 0.6667, 0.5, 0.5416], ["C", 0.8333, 0.8333, 0.5416], ["C", 0.6667, 1.0, 0.5416], ["C", 0.8333, 0.3333, 0.5416], ["C", 0.0, 0.6667, 0.5416], ["C", 0.0, 0.1667, 0.5416], ["Si", 0.1667, 0.5, 0.4994], ["Si", 0.3333, 0.8333, 0.4994], ["Si", 0.1667, 1.0, 0.4994], ["Si", 0.3333, 0.3333, 0.4994], ["Si", 0.5, 0.6667, 0.4994], ["Si", 0.5, 0.1667, 0.4994], ["Si", 0.6667, 0.5, 0.4994], ["Si", 0.8333, 0.8333, 0.4994], ["Si", 0.6667, 1.0, 0.4994], ["Si", 0.8333, 0.3333, 0.4994], ["Si", 0.0, 0.6667, 0.4994], ["Si", 0.0, 0.1667, 0.4994], ["C", 0.1667, 0.6667, 0.4853], ["C", 0.3333, 0.0, 0.4853], ["C", 0.1667, 0.1667, 0.4853], ["C", 0.3333, 0.5, 0.4853], ["C", 0.5, 0.8333, 0.4853], ["C", 0.5, 0.3333, 0.4853], ["C", 0.6667, 0.6667, 0.4853], ["C", 0.8333, 0.0, 0.4853], ["C", 0.6667, 0.1667, 0.4853], ["C", 0.8333, 0.5, 0.4853], ["C", 0.0, 0.8333, 0.4853], ["C", 0.0, 0.3333, 0.4853], ["Si", 0.1667, 0.6667, 0.4431], ["Si", 0.3333, 0.0, 0.4431], ["Si", 0.1667, 0.1667, 0.4431], ["Si", 0.3333, 0.5, 0.4431], ["Si", 0.5, 0.8333, 0.4431], ["Si", 0.5, 0.3333, 0.4431], ["Si", 0.6667, 0.6667, 0.4431], ["Si", 0.8333, 0.0, 0.4431], ["Si", 0.6667, 0.1667, 0.4431], ["Si", 0.8333, 0.5, 0.4431], ["Si", 0.0, 0.8333, 0.4431], ["Si", 0.0, 0.3333, 0.4431], ["C", 1.0, 0.5, 0.4292], ["C", 0.1667, 0.8333, 0.4292], ["C", 0.0, 0.0, 0.4292], ["C", 0.1667, 0.3333, 0.4292], ["C", 0.3333, 0.6667, 0.4292], ["C", 0.3333, 0.1667, 0.4292], ["C", 0.5, 0.5, 0.4292], ["C", 0.6667, 0.8333, 0.4292], ["C", 0.5, 1.0, 0.4292], ["C", 0.6667, 0.3333, 0.4292], ["C", 0.8333, 0.6667, 0.4292], ["C", 0.8333, 0.1667, 0.4292], ["Si", 1.0, 0.5, 0.3869], ["Si", 0.1667, 0.8333, 0.3869], ["Si", 0.0, 0.0, 0.3869], ["Si", 0.1667, 0.3333, 0.3869], ["Si", 0.3333, 0.6667, 0.3869], ["Si", 0.3333, 0.1667, 0.3869], ["Si", 0.5, 0.5, 0.3869], ["Si", 0.6667, 0.8333, 0.3869], ["Si", 0.5, 1.0, 0.3869], ["Si", 0.6667, 0.3333, 0.3869], ["Si", 0.8333, 0.6667, 0.3869], ["Si", 0.8333, 0.1667, 0.3869], ["C", 0.1667, 0.6667, 0.3729], ["C", 0.3333, 0.0, 0.3729], ["C", 0.1667, 0.1667, 0.3729], ["C", 0.3333, 0.5, 0.3729], ["C", 0.5, 0.8333, 0.3729], ["C", 0.5, 0.3333, 0.3729], ["C", 0.6667, 0.6667, 0.3729], ["C", 0.8333, 0.0, 0.3729], ["C", 0.6667, 0.1667, 0.3729], ["C", 0.8333, 0.5, 0.3729], ["C", 0.0, 0.8333, 0.3729], ["C", 0.0, 0.3333, 0.3729], ["H", 0.1667, 0.6667, 0.349], ["H", 0.3333, 0.0, 0.349], ["H", 0.1667, 0.1667, 0.349], ["H", 0.3333, 0.5, 0.349], ["H", 0.5, 0.8333, 0.349], ["H", 0.5, 0.3333, 0.349], ["H", 0.6667, 0.6667, 0.349], ["H", 0.8333, 0.0, 0.349], ["H", 0.6667, 0.1667, 0.349], ["H", 0.8333, 0.5, 0.349], ["H", 0.0, 0.8333, 0.349], ["H", 0.0, 0.3333, 0.349], ["Si", 0.9984, 0.5012, 0.9978], ["Si", 0.17, 0.8337, 0.0015], ["Si", 0.0045, 0.0011, 0.0013], ["Si", 0.1665, 0.3312, 0.9979], ["Si", 0.3294, 0.6637, 0.9984], ["Si", 0.3317, 0.1688, 0.0002], ["Si", 0.5005, 0.5021, 0.9987], ["Si", 0.667, 0.8339, 0.0077], ["Si", 0.5, 0.0075, 0.9996], ["Si", 0.6684, 0.337, 0.9987], ["Si", 0.8351, 0.6679, 0.9993], ["Si", 0.8342, 0.1692, 0.9995], ["C", 0.1666, 0.6648, 0.0139], ["C", 0.3348, 0.0025, 0.0149], ["C", 0.1663, 0.1691, 0.015], ["C", 0.3328, 0.4997, 0.0128], ["C", 0.4984, 0.835, 0.0121], ["C", 0.5014, 0.3366, 0.0132], ["C", 0.6667, 0.6671, 0.0144], ["C", 0.8345, 0.0017, 0.014], ["C", 0.6681, 0.1691, 0.0136], ["C", 0.8342, 0.5017, 0.0138], ["C", 0.0014, 0.8333, 0.0144], ["C", 0.0011, 0.3349, 0.0128], ["Si", 0.1659, 0.6653, 0.0559], ["Si", 0.3338, 0.001, 0.0564], ["Si", 0.1671, 0.1677, 0.0564], ["Si", 0.3323, 0.499, 0.0554], ["Si", 0.4987, 0.8334, 0.0564], ["Si", 0.5002, 0.334, 0.0556], ["Si", 0.6666, 0.6657, 0.057], ["Si", 0.8342, 0.0011, 0.057], ["Si", 0.667, 0.1679, 0.0559], ["Si", 0.834, 0.5002, 0.0557], ["Si", 0.0006, 0.833, 0.0563], ["Si", 0.0005, 0.3343, 0.0554], ["C", 0.1667, 0.5, 0.0701], ["C", 0.3333, 0.8333, 0.0701], ["C", 0.1667, 1.0, 0.0701], ["C", 0.3333, 0.3333, 0.0701], ["C", 0.5, 0.6667, 0.0701], ["C", 0.5, 0.1667, 0.0701], ["C", 0.6667, 0.5, 0.0701], ["C", 0.8333, 0.8333, 0.0701], ["C", 0.6667, 1.0, 0.0701], ["C", 0.8333, 0.3333, 0.0701], ["C", 0.0, 0.6667, 0.0701], ["C", 0.0, 0.1667, 0.0701], ["Si", 0.1667, 0.5, 0.1124], ["Si", 0.3333, 0.8333, 0.1124], ["Si", 0.1667, 1.0, 0.1124], ["Si", 0.3333, 0.3333, 0.1124], ["Si", 0.5, 0.6667, 0.1124], ["Si", 0.5, 0.1667, 0.1124], ["Si", 0.6667, 0.5, 0.1124], ["Si", 0.8333, 0.8333, 0.1124], ["Si", 0.6667, 1.0, 0.1124], ["Si", 0.8333, 0.3333, 0.1124], ["Si", 0.0, 0.6667, 0.1124], ["Si", 0.0, 0.1667, 0.1124], ["C", 0.1667, 0.6667, 0.1265], ["C", 0.3333, 0.0, 0.1265], ["C", 0.1667, 0.1667, 0.1265], ["C", 0.3333, 0.5, 0.1265], ["C", 0.5, 0.8333, 0.1265], ["C", 0.5, 0.3333, 0.1265], ["C", 0.6667, 0.6667, 0.1265], ["C", 0.8333, 0.0, 0.1265], ["C", 0.6667, 0.1667, 0.1265], ["C", 0.8333, 0.5, 0.1265], ["C", 0.0, 0.8333, 0.1265], ["C", 0.0, 0.3333, 0.1265], ["Si", 0.1667, 0.6667, 0.1686], ["Si", 0.3333, 0.0, 0.1686], ["Si", 0.1667, 0.1667, 0.1686], ["Si", 0.3333, 0.5, 0.1686], ["Si", 0.5, 0.8333, 0.1686], ["Si", 0.5, 0.3333, 0.1686], ["Si", 0.6667, 0.6667, 0.1686], ["Si", 0.8333, 0.0, 0.1686], ["Si", 0.6667, 0.1667, 0.1686], ["Si", 0.8333, 0.5, 0.1686], ["Si", 0.0, 0.8333, 0.1686], ["Si", 0.0, 0.3333, 0.1686], ["C", 1.0, 0.5, 0.1826], ["C", 0.1667, 0.8333, 0.1826], ["C", 0.0, 0.0, 0.1826], ["C", 0.1667, 0.3333, 0.1826], ["C", 0.3333, 0.6667, 0.1826], ["C", 0.3333, 0.1667, 0.1826], ["C", 0.5, 0.5, 0.1826], ["C", 0.6667, 0.8333, 0.1826], ["C", 0.5, 1.0, 0.1826], ["C", 0.6667, 0.3333, 0.1826], ["C", 0.8333, 0.6667, 0.1826], ["C", 0.8333, 0.1667, 0.1826], ["Si", 1.0, 0.5, 0.2248], ["Si", 0.1667, 0.8333, 0.2248], ["Si", 0.0, 0.0, 0.2248], ["Si", 0.1667, 0.3333, 0.2248], ["Si", 0.3333, 0.6667, 0.2248], ["Si", 0.3333, 0.1667, 0.2248], ["Si", 0.5, 0.5, 0.2248], ["Si", 0.6667, 0.8333, 0.2248], ["Si", 0.5, 1.0, 0.2248], ["Si", 0.6667, 0.3333, 0.2248], ["Si", 0.8333, 0.6667, 0.2248], ["Si", 0.8333, 0.1667, 0.2248], ["C", 0.1667, 0.6667, 0.2389], ["C", 0.3333, 0.0, 0.2389], ["C", 0.1667, 0.1667, 0.2389], ["C", 0.3333, 0.5, 0.2389], ["C", 0.5, 0.8333, 0.2389], ["C", 0.5, 0.3333, 0.2389], ["C", 0.6667, 0.6667, 0.2389], ["C", 0.8333, 0.0, 0.2389], ["C", 0.6667, 0.1667, 0.2389], ["C", 0.8333, 0.5, 0.2389], ["C", 0.0, 0.8333, 0.2389], ["C", 0.0, 0.3333, 0.2389], ["H", 0.1667, 0.6667, 0.2628], ["H", 0.3333, 0.0, 0.2628], ["H", 0.1667, 0.1667, 0.2628], ["H", 0.3333, 0.5, 0.2628], ["H", 0.5, 0.8333, 0.2628], ["H", 0.5, 0.3333, 0.2628], ["H", 0.6667, 0.6667, 0.2628], ["H", 0.8333, 0.0, 0.2628], ["H", 0.6667, 0.1667, 0.2628], ["H", 0.8333, 0.5, 0.2628], ["H", 0.0, 0.8333, 0.2628], ["H", 0.0, 0.3333, 0.2628], ["O", 0.2592, 0.6066, 0.8607], ["O", 0.8428, 0.1709, 0.6472], ["O", 0.5063, 0.8617, 0.7985], ["Sc", 0.4391, 0.3953, 0.7999], ["B", 0.3028, 0.744, 0.8696], ["Sc", 0.1569, 0.677, 0.9335], ["O", 0.6001, 0.3098, 0.8065], ["O", 0.6809, 0.9985, 0.7017], ["Sc", 0.208, 0.4986, 0.769], ["O", 0.9956, 0.5071, 0.6483], ["O", 0.9796, 0.6889, 0.8065], ["O", 0.2629, 0.6999, 0.7522], ["B", 0.6795, 0.6929, 0.6949], ["B", 0.0504, 0.7801, 0.7847], ["O", 0.9223, 0.9464, 0.7792], ["O", 0.3234, 0.6606, 0.9618], ["O", 0.3841, 0.3948, 0.7112], ["Sc", 0.9966, 0.841, 0.6746], ["O", 0.1964, 0.5579, 0.8083], ["O", 0.3157, 0.1586, 0.9648], ["O", 0.4953, 0.124, 0.845], ["O", 0.9321, 0.2526, 0.9068], ["O", 0.1458, 0.9858, 0.7046], ["O", 0.8152, 0.7542, 0.906], ["Sc", 0.8558, 0.0379, 0.6741], ["O", 0.9885, 0.6612, 0.6975], ["O", 0.326, 0.8517, 0.8499], ["B", 0.2807, 0.7024, 0.7228], ["B", 0.5004, 0.0686, 0.9356], ["B", 0.4337, 0.4357, 0.7395], ["O", 0.6535, 0.3362, 0.6493], ["O", 0.991, 0.9957, 0.648], ["O", 0.9257, 0.2654, 0.7036], ["Sc", 0.3396, 0.5082, 0.9348], ["O", 0.1689, 0.3254, 0.9606], ["O", 0.8413, 0.1665, 0.963], ["Sc", 0.1558, 0.6653, 0.6732], ["Sc", 0.5134, 0.8555, 0.6744], ["B", 0.1488, 0.268, 0.8252], ["O", 0.4536, 0.3342, 0.8441], ["O", 0.6755, 0.3364, 0.9627], ["O", 0.8444, 0.6733, 0.6469], ["Sc", 0.4536, 0.011, 0.8829], ["Sc", 0.6905, 0.575, 0.9291], ["B", 0.9596, 0.8428, 0.9084], ["O", 0.1857, 0.8994, 0.7864], ["O", 0.1713, 0.3769, 0.8447], ["O", 0.0695, 0.3191, 0.7475], ["O", 0.2363, 0.5791, 0.7053], ["O", 0.351, 0.1498, 0.8077], ["O", 0.9121, 0.4614, 0.8628], ["O", 0.8128, 0.8214, 0.6947], ["O", 0.7914, 0.4605, 0.7676], ["Sc", 0.5795, 0.7091, 0.7851], ["Sc", 0.9883, 0.1462, 0.9353], ["O", 0.4956, 0.5315, 0.9033], ["O", 0.0255, 0.9974, 0.9104], ["Sc", 0.8272, 0.591, 0.7339], ["O", 0.6772, 0.8698, 0.6478], ["O", 0.4141, 0.5658, 0.8262], ["O", 0.1733, 0.5137, 0.9142], ["O", 0.6862, 0.5626, 0.6988], ["Sc", 0.6098, 0.2705, 0.7594], ["Sc", 0.7861, 0.5176, 0.8134], ["O", 0.1846, 0.3614, 0.6503], ["B", 0.6788, 0.0305, 0.7302], ["Sc", 0.8217, 0.5019, 0.6705], ["Sc", 0.3473, 0.5036, 0.6768], ["B", 0.1302, 0.083, 0.7218], ["O", 0.3427, 0.1732, 0.65], ["O", 0.3301, 0.8307, 0.7059], ["O", 0.7361, 0.5305, 0.8592], ["O", 0.2053, 0.1191, 0.7476], ["Sc", 0.1775, 0.9919, 0.9395], ["Sc", 0.3678, 0.9607, 0.8121], ["Sc", 0.0586, 0.4123, 0.8783], ["O", 0.9952, 0.5042, 0.9611], ["O", 0.3357, 0.7924, 0.8985], ["O", 0.377, 0.0477, 0.9206], ["B", 0.0199, 0.2466, 0.7227], ["O", 0.5485, 0.6876, 0.6933], ["O", 0.4997, 0.0147, 0.9633], ["O", 0.0088, 0.0074, 0.9654], ["O", 0.4879, 0.4791, 0.6496], ["O", 0.1785, 0.8325, 0.9653], ["O", 0.3393, 0.6756, 0.6493], ["O", 0.6413, 0.591, 0.8089], ["O", 0.7386, 0.725, 0.7555], ["B", 0.8118, 0.4844, 0.8767], ["O", 0.2182, 0.3112, 0.7969], ["O", 0.8181, 0.666, 0.964], ["O", 0.6169, 0.1175, 0.9165], ["O", 0.5009, 0.3773, 0.7556], ["O", 0.4719, 0.1693, 0.7165], ["B", 0.8173, 0.2807, 0.7166], ["O", 0.5077, 0.5202, 0.9624], ["Sc", 0.4807, 0.2937, 0.6797], ["B", 0.2674, 0.5392, 0.8323], ["B", 0.8757, 0.8249, 0.7641], ["O", 0.4794, 0.0329, 0.7694], ["O", 0.9787, 0.776, 0.7569], ["B", 0.5341, 0.9406, 0.7735], ["Sc", 0.1358, 0.08, 0.7922], ["O", 0.0729, 0.1271, 0.8306], ["O", 0.418, 0.536, 0.7588], ["O", 0.06, 0.7955, 0.9133], ["O", 0.1556, 0.8264, 0.6486], ["O", 0.7801, 0.3803, 0.7107], ["O", 0.7809, 0.4587, 0.907], ["B", 0.4796, 0.2291, 0.8283], ["Sc", 0.3127, 0.9968, 0.732], ["O", 0.4942, 0.9921, 0.6486], ["Sc", 0.5431, 0.532, 0.8599], ["Sc", 0.8048, 0.3081, 0.9334], ["O", 0.0386, 0.1335, 0.7114], ["O", 0.7357, 0.1754, 0.739], ["O", 0.6174, 0.925, 0.7518]]}, "structure_after_r2scan": {"lattice_angstrom": [[9.228, 5.328, 0.0], [-9.228, 5.328, 0.0], [0.0, 0.0, 44.794]], "sites_fractional": [["Si", 0.9998, 0.4983, 0.6106], ["Si", 0.1674, 0.8341, 0.6112], ["Si", 0.0008, 0.002, 0.6108], ["Si", 0.1694, 0.3372, 0.614], ["Si", 0.3372, 0.6675, 0.6109], ["Si", 0.3336, 0.1664, 0.6131], ["Si", 0.499, 0.4956, 0.6128], ["Si", 0.6707, 0.8398, 0.6112], ["Si", 0.4992, 0.9993, 0.6124], ["Si", 0.662, 0.3299, 0.6115], ["Si", 0.8347, 0.6683, 0.6103], ["Si", 0.8352, 0.1681, 0.6113], ["C", 0.1683, 0.6667, 0.598], ["C", 0.3332, 0.0005, 0.5982], ["C", 0.1683, 0.1694, 0.599], ["C", 0.3356, 0.5008, 0.5981], ["C", 0.5011, 0.8341, 0.5974], ["C", 0.4988, 0.3318, 0.5975], ["C", 0.6659, 0.6671, 0.5989], ["C", 0.836, 0.0024, 0.5966], ["C", 0.6663, 0.1663, 0.5982], ["C", 0.8318, 0.4982, 0.5978], ["C", 0.0015, 0.8349, 0.5972], ["C", 0.0026, 0.3346, 0.5979], ["Si", 0.1672, 0.6666, 0.5555], ["Si", 0.3333, 0.0003, 0.5559], ["Si", 0.1672, 0.1676, 0.5563], ["Si", 0.3337, 0.4999, 0.5559], ["Si", 0.5001, 0.8333, 0.5555], ["Si", 0.4994, 0.3328, 0.5557], ["Si", 0.6658, 0.6665, 0.556], ["Si", 0.8338, 0.0004, 0.5552], ["Si", 0.6663, 0.1664, 0.5559], ["Si", 0.8326, 0.499, 0.5555], ["Si", 0.0005, 0.834, 0.5553], ["Si", 0.0009, 0.3334, 0.5558], ["C", 0.1667, 0.5, 0.5416], ["C", 0.3333, 0.8333, 0.5416], ["C", 0.1667, 1.0, 0.5416], ["C", 0.3333, 0.3333, 0.5416], ["C", 0.5, 0.6667, 0.5416], ["C", 0.5, 0.1667, 0.5416], ["C", 0.6667, 0.5, 0.5416], ["C", 0.8333, 0.8333, 0.5416], ["C", 0.6667, 1.0, 0.5416], ["C", 0.8333, 0.3333, 0.5416], ["C", 0.0, 0.6667, 0.5416], ["C", 0.0, 0.1667, 0.5416], ["Si", 0.1667, 0.5, 0.4994], ["Si", 0.3333, 0.8333, 0.4994], ["Si", 0.1667, 1.0, 0.4994], ["Si", 0.3333, 0.3333, 0.4994], ["Si", 0.5, 0.6667, 0.4994], ["Si", 0.5, 0.1667, 0.4994], ["Si", 0.6667, 0.5, 0.4994], ["Si", 0.8333, 0.8333, 0.4994], ["Si", 0.6667, 1.0, 0.4994], ["Si", 0.8333, 0.3333, 0.4994], ["Si", 0.0, 0.6667, 0.4994], ["Si", 0.0, 0.1667, 0.4994], ["C", 0.1667, 0.6667, 0.4853], ["C", 0.3333, 0.0, 0.4853], ["C", 0.1667, 0.1667, 0.4853], ["C", 0.3333, 0.5, 0.4853], ["C", 0.5, 0.8333, 0.4853], ["C", 0.5, 0.3333, 0.4853], ["C", 0.6667, 0.6667, 0.4853], ["C", 0.8333, 0.0, 0.4853], ["C", 0.6667, 0.1667, 0.4853], ["C", 0.8333, 0.5, 0.4853], ["C", 0.0, 0.8333, 0.4853], ["C", 0.0, 0.3333, 0.4853], ["Si", 0.1667, 0.6667, 0.4431], ["Si", 0.3333, 0.0, 0.4431], ["Si", 0.1667, 0.1667, 0.4431], ["Si", 0.3333, 0.5, 0.4431], ["Si", 0.5, 0.8333, 0.4431], ["Si", 0.5, 0.3333, 0.4431], ["Si", 0.6667, 0.6667, 0.4431], ["Si", 0.8333, 0.0, 0.4431], ["Si", 0.6667, 0.1667, 0.4431], ["Si", 0.8333, 0.5, 0.4431], ["Si", 0.0, 0.8333, 0.4431], ["Si", 0.0, 0.3333, 0.4431], ["C", 1.0, 0.5, 0.4292], ["C", 0.1667, 0.8333, 0.4292], ["C", 0.0, 0.0, 0.4292], ["C", 0.1667, 0.3333, 0.4292], ["C", 0.3333, 0.6667, 0.4292], ["C", 0.3333, 0.1667, 0.4292], ["C", 0.5, 0.5, 0.4292], ["C", 0.6667, 0.8333, 0.4292], ["C", 0.5, 1.0, 0.4292], ["C", 0.6667, 0.3333, 0.4292], ["C", 0.8333, 0.6667, 0.4292], ["C", 0.8333, 0.1667, 0.4292], ["Si", 1.0, 0.5, 0.3869], ["Si", 0.1667, 0.8333, 0.3869], ["Si", 0.0, 0.0, 0.3869], ["Si", 0.1667, 0.3333, 0.3869], ["Si", 0.3333, 0.6667, 0.3869], ["Si", 0.3333, 0.1667, 0.3869], ["Si", 0.5, 0.5, 0.3869], ["Si", 0.6667, 0.8333, 0.3869], ["Si", 0.5, 1.0, 0.3869], ["Si", 0.6667, 0.3333, 0.3869], ["Si", 0.8333, 0.6667, 0.3869], ["Si", 0.8333, 0.1667, 0.3869], ["C", 0.1667, 0.6667, 0.3729], ["C", 0.3333, 0.0, 0.3729], ["C", 0.1667, 0.1667, 0.3729], ["C", 0.3333, 0.5, 0.3729], ["C", 0.5, 0.8333, 0.3729], ["C", 0.5, 0.3333, 0.3729], ["C", 0.6667, 0.6667, 0.3729], ["C", 0.8333, 0.0, 0.3729], ["C", 0.6667, 0.1667, 0.3729], ["C", 0.8333, 0.5, 0.3729], ["C", 0.0, 0.8333, 0.3729], ["C", 0.0, 0.3333, 0.3729], ["H", 0.1667, 0.6667, 0.349], ["H", 0.3333, 0.0, 0.349], ["H", 0.1667, 0.1667, 0.349], ["H", 0.3333, 0.5, 0.349], ["H", 0.5, 0.8333, 0.349], ["H", 0.5, 0.3333, 0.349], ["H", 0.6667, 0.6667, 0.349], ["H", 0.8333, 0.0, 0.349], ["H", 0.6667, 0.1667, 0.349], ["H", 0.8333, 0.5, 0.349], ["H", 0.0, 0.8333, 0.349], ["H", 0.0, 0.3333, 0.349], ["Si", 0.9954, 0.4982, 0.998], ["Si", 0.1677, 0.8313, 0.0013], ["Si", 0.0024, 0.9983, 0.0015], ["Si", 0.1638, 0.328, 0.9983], ["Si", 0.3275, 0.6619, 0.9985], ["Si", 0.3293, 0.1654, 0.9997], ["Si", 0.4984, 0.5, 0.9992], ["Si", 0.6654, 0.8319, 0.0076], ["Si", 0.498, 0.0044, 0.9999], ["Si", 0.6657, 0.3347, 0.9988], ["Si", 0.833, 0.6657, 0.9998], ["Si", 0.8317, 0.1662, 0.9999], ["C", 0.1643, 0.6628, 0.0138], ["C", 0.3328, 0.0001, 0.0147], ["C", 0.165, 0.1667, 0.015], ["C", 0.3306, 0.4977, 0.0129], ["C", 0.4967, 0.8328, 0.0123], ["C", 0.4988, 0.3337, 0.0131], ["C", 0.6651, 0.6654, 0.0146], ["C", 0.8329, 0.9995, 0.0142], ["C", 0.666, 0.167, 0.0136], ["C", 0.832, 0.4992, 0.0139], ["C", 0.9998, 0.8311, 0.0145], ["C", 0.9991, 0.3326, 0.0129], ["Si", 0.1655, 0.6648, 0.0558], ["Si", 0.3334, 0.0007, 0.0562], ["Si", 0.167, 0.1672, 0.0563], ["Si", 0.3317, 0.4985, 0.0555], ["Si", 0.4985, 0.833, 0.0565], ["Si", 0.4995, 0.3332, 0.0555], ["Si", 0.6664, 0.6656, 0.057], ["Si", 0.8339, 0.0005, 0.057], ["Si", 0.6666, 0.1676, 0.0558], ["Si", 0.8336, 0.4998, 0.0557], ["Si", 0.0004, 0.8326, 0.0563], ["Si", 0.0001, 0.3338, 0.0554], ["C", 0.1667, 0.5, 0.0701], ["C", 0.3333, 0.8333, 0.0701], ["C", 0.1667, 1.0, 0.0701], ["C", 0.3333, 0.3333, 0.0701], ["C", 0.5, 0.6667, 0.0701], ["C", 0.5, 0.1667, 0.0701], ["C", 0.6667, 0.5, 0.0701], ["C", 0.8333, 0.8333, 0.0701], ["C", 0.6667, 1.0, 0.0701], ["C", 0.8333, 0.3333, 0.0701], ["C", 0.0, 0.6667, 0.0701], ["C", 0.0, 0.1667, 0.0701], ["Si", 0.1667, 0.5, 0.1124], ["Si", 0.3333, 0.8333, 0.1124], ["Si", 0.1667, 1.0, 0.1124], ["Si", 0.3333, 0.3333, 0.1124], ["Si", 0.5, 0.6667, 0.1124], ["Si", 0.5, 0.1667, 0.1124], ["Si", 0.6667, 0.5, 0.1124], ["Si", 0.8333, 0.8333, 0.1124], ["Si", 0.6667, 1.0, 0.1124], ["Si", 0.8333, 0.3333, 0.1124], ["Si", 0.0, 0.6667, 0.1124], ["Si", 0.0, 0.1667, 0.1124], ["C", 0.1667, 0.6667, 0.1265], ["C", 0.3333, 0.0, 0.1265], ["C", 0.1667, 0.1667, 0.1265], ["C", 0.3333, 0.5, 0.1265], ["C", 0.5, 0.8333, 0.1265], ["C", 0.5, 0.3333, 0.1265], ["C", 0.6667, 0.6667, 0.1265], ["C", 0.8333, 0.0, 0.1265], ["C", 0.6667, 0.1667, 0.1265], ["C", 0.8333, 0.5, 0.1265], ["C", 0.0, 0.8333, 0.1265], ["C", 0.0, 0.3333, 0.1265], ["Si", 0.1667, 0.6667, 0.1686], ["Si", 0.3333, 0.0, 0.1686], ["Si", 0.1667, 0.1667, 0.1686], ["Si", 0.3333, 0.5, 0.1686], ["Si", 0.5, 0.8333, 0.1686], ["Si", 0.5, 0.3333, 0.1686], ["Si", 0.6667, 0.6667, 0.1686], ["Si", 0.8333, 0.0, 0.1686], ["Si", 0.6667, 0.1667, 0.1686], ["Si", 0.8333, 0.5, 0.1686], ["Si", 0.0, 0.8333, 0.1686], ["Si", 0.0, 0.3333, 0.1686], ["C", 1.0, 0.5, 0.1826], ["C", 0.1667, 0.8333, 0.1826], ["C", 0.0, 0.0, 0.1826], ["C", 0.1667, 0.3333, 0.1826], ["C", 0.3333, 0.6667, 0.1826], ["C", 0.3333, 0.1667, 0.1826], ["C", 0.5, 0.5, 0.1826], ["C", 0.6667, 0.8333, 0.1826], ["C", 0.5, 1.0, 0.1826], ["C", 0.6667, 0.3333, 0.1826], ["C", 0.8333, 0.6667, 0.1826], ["C", 0.8333, 0.1667, 0.1826], ["Si", 1.0, 0.5, 0.2248], ["Si", 0.1667, 0.8333, 0.2248], ["Si", 0.0, 0.0, 0.2248], ["Si", 0.1667, 0.3333, 0.2248], ["Si", 0.3333, 0.6667, 0.2248], ["Si", 0.3333, 0.1667, 0.2248], ["Si", 0.5, 0.5, 0.2248], ["Si", 0.6667, 0.8333, 0.2248], ["Si", 0.5, 1.0, 0.2248], ["Si", 0.6667, 0.3333, 0.2248], ["Si", 0.8333, 0.6667, 0.2248], ["Si", 0.8333, 0.1667, 0.2248], ["C", 0.1667, 0.6667, 0.2389], ["C", 0.3333, 0.0, 0.2389], ["C", 0.1667, 0.1667, 0.2389], ["C", 0.3333, 0.5, 0.2389], ["C", 0.5, 0.8333, 0.2389], ["C", 0.5, 0.3333, 0.2389], ["C", 0.6667, 0.6667, 0.2389], ["C", 0.8333, 0.0, 0.2389], ["C", 0.6667, 0.1667, 0.2389], ["C", 0.8333, 0.5, 0.2389], ["C", 0.0, 0.8333, 0.2389], ["C", 0.0, 0.3333, 0.2389], ["H", 0.1667, 0.6667, 0.2628], ["H", 0.3333, 0.0, 0.2628], ["H", 0.1667, 0.1667, 0.2628], ["H", 0.3333, 0.5, 0.2628], ["H", 0.5, 0.8333, 0.2628], ["H", 0.5, 0.3333, 0.2628], ["H", 0.6667, 0.6667, 0.2628], ["H", 0.8333, 0.0, 0.2628], ["H", 0.6667, 0.1667, 0.2628], ["H", 0.8333, 0.5, 0.2628], ["H", 0.0, 0.8333, 0.2628], ["H", 0.0, 0.3333, 0.2628], ["O", 0.2411, 0.5905, 0.8608], ["O", 0.8437, 0.1684, 0.6471], ["O", 0.5106, 0.8453, 0.7962], ["Sc", 0.4306, 0.3852, 0.8019], ["B", 0.3089, 0.7302, 0.8699], ["Sc", 0.1507, 0.6691, 0.9338], ["O", 0.5973, 0.2915, 0.8073], ["O", 0.6812, 0.997, 0.7003], ["Sc", 0.2116, 0.4977, 0.7679], ["O", 0.9974, 0.5042, 0.6478], ["O", 0.9776, 0.6403, 0.8077], ["O", 0.2593, 0.698, 0.7513], ["B", 0.6819, 0.6866, 0.6947], ["B", 0.0496, 0.749, 0.7895], ["O", 0.917, 0.9155, 0.7838], ["O", 0.3189, 0.656, 0.9618], ["O", 0.3841, 0.3877, 0.7114], ["Sc", 0.9981, 0.8379, 0.6737], ["O", 0.2096, 0.5532, 0.8074], ["O", 0.3119, 0.1526, 0.9642], ["O", 0.4884, 0.1085, 0.8462], ["O", 0.9265, 0.2452, 0.9077], ["O", 0.1505, 0.9784, 0.704], ["O", 0.8023, 0.7427, 0.9069], ["Sc", 0.8581, 0.0356, 0.6735], ["O", 0.9934, 0.6592, 0.6969], ["O", 0.3808, 0.8403, 0.8498], ["B", 0.2807, 0.6976, 0.722], ["B", 0.4951, 0.0595, 0.936], ["B", 0.428, 0.4229, 0.7402], ["O", 0.6544, 0.3342, 0.6489], ["O", 0.993, 0.9938, 0.6477], ["O", 0.9293, 0.2521, 0.7045], ["Sc", 0.3309, 0.4983, 0.9361], ["O", 0.1636, 0.3193, 0.961], ["O", 0.8369, 0.1609, 0.9634], ["Sc", 0.1583, 0.6618, 0.672], ["Sc", 0.5163, 0.8504, 0.6732], ["B", 0.1378, 0.2513, 0.8255], ["O", 0.4504, 0.3191, 0.8443], ["O", 0.671, 0.335, 0.9626], ["O", 0.8461, 0.6696, 0.6467], ["Sc", 0.4588, 0.9985, 0.8837], ["Sc", 0.6834, 0.5627, 0.9313], ["B", 0.9473, 0.8322, 0.9092], ["O", 0.1747, 0.8732, 0.7959], ["O", 0.1516, 0.3607, 0.8439], ["O", 0.0748, 0.3115, 0.7479], ["O", 0.2357, 0.5734, 0.7052], ["O", 0.3497, 0.1321, 0.8081], ["O", 0.8967, 0.4417, 0.8633], ["O", 0.8144, 0.8154, 0.694], ["O", 0.7769, 0.445, 0.7664], ["Sc", 0.5977, 0.7059, 0.7819], ["Sc", 0.983, 0.1395, 0.9361], ["O", 0.4831, 0.5134, 0.9046], ["O", 0.014, 0.9873, 0.9106], ["Sc", 0.8352, 0.582, 0.733], ["O", 0.6801, 0.8667, 0.6473], ["O", 0.4044, 0.5403, 0.8308], ["O", 0.1667, 0.5039, 0.9148], ["O", 0.6899, 0.5565, 0.6987], ["Sc", 0.6, 0.2574, 0.7602], ["Sc", 0.7737, 0.496, 0.8141], ["O", 0.1845, 0.358, 0.6501], ["B", 0.6791, 0.0266, 0.7289], ["Sc", 0.8246, 0.4977, 0.6697], ["Sc", 0.3468, 0.4974, 0.6766], ["B", 0.1283, 0.065, 0.7232], ["O", 0.3427, 0.17, 0.6496], ["O", 0.3359, 0.8253, 0.7048], ["O", 0.7289, 0.5212, 0.8594], ["O", 0.1958, 0.0868, 0.7498], ["Sc", 0.1717, 0.9844, 0.9392], ["Sc", 0.375, 0.9449, 0.8129], ["Sc", 0.0489, 0.4019, 0.8787], ["O", 0.9896, 0.4971, 0.9613], ["O", 0.3175, 0.7792, 0.8985], ["O", 0.3717, 0.0336, 0.9205], ["B", 0.0223, 0.2336, 0.7239], ["O", 0.5507, 0.6811, 0.693], ["O", 0.4965, 0.0082, 0.9636], ["O", 0.0057, 0.0021, 0.9656], ["O", 0.4876, 0.4747, 0.6494], ["O", 0.174, 0.8276, 0.9651], ["O", 0.3409, 0.6704, 0.6489], ["O", 0.6366, 0.5787, 0.8068], ["O", 0.7521, 0.7149, 0.7533], ["B", 0.8018, 0.4726, 0.8772], ["O", 0.2115, 0.2924, 0.7979], ["O", 0.8171, 0.662, 0.9644], ["O", 0.614, 0.1101, 0.9172], ["O", 0.4787, 0.3527, 0.7576], ["O", 0.4767, 0.1663, 0.7159], ["B", 0.8227, 0.2743, 0.7163], ["O", 0.5047, 0.5177, 0.963], ["Sc", 0.4818, 0.2916, 0.6785], ["B", 0.2603, 0.5218, 0.8334], ["B", 0.8842, 0.8042, 0.7663], ["O", 0.4723, 0.0141, 0.7686], ["O", 0.9857, 0.7542, 0.7609], ["B", 0.5325, 0.9255, 0.7718], ["Sc", 0.1352, 0.0574, 0.7953], ["O", 0.0659, 0.1107, 0.8318], ["O", 0.4213, 0.5322, 0.7584], ["O", 0.0485, 0.7859, 0.9137], ["O", 0.1567, 0.8229, 0.6481], ["O", 0.7953, 0.379, 0.7092], ["O", 0.7726, 0.45, 0.9075], ["B", 0.4745, 0.2131, 0.8288], ["Sc", 0.3197, 0.9897, 0.7297], ["O", 0.4938, 0.9873, 0.6483], ["Sc", 0.5333, 0.5151, 0.8624], ["Sc", 0.8017, 0.3034, 0.9344], ["O", 0.0393, 0.1188, 0.7133], ["O", 0.7348, 0.1704, 0.7384], ["O", 0.6197, 0.9183, 0.7499]]}, "definitions": "The barrier for holes is the channel's valence edge less the insulator's, and that for electrons is the insulator's conduction edge less the channel's. By our own rule, the glass's valence edge passes over one filled level for every 20 anions, which in oxides usually puts it 0.2 to 0.7 eV under the highest, and with nitrogen can put it further. Its conduction edge passes over up to as many empty levels that are spread over fewer than ten atoms.", "run_times": ["r²SCAN and HSE06 on the channel's crystal (8 atoms): 8 s on 16 vCPUs (Intel Xeon).", "melt, quench and vibrations of the glass with PET-MAD, 6 runs (115 atoms): 1,455 to 3,035 s each on 4 vCPUs (AMD EPYC, Intel Xeon).", "r²SCAN relaxation of the glass in the DFT code, 6 runs (115 atoms): 181 to 1,124 s each on 16 vCPUs (AMD EPYC, Intel Xeon).", "levels of the glass in the DFT code, once with HSE06 and twice with dielectric-dependent PBE0, 6 runs (115 atoms): 339 to 747 s each on 16 vCPUs (AMD EPYC, Intel Xeon).", "melt and quench of the insulator on the channel with PET-MAD, 10 runs (285 atoms): 635 to 2,278 s each on 16 vCPUs (AMD EPYC, Intel Xeon).", "r²SCAN relaxation of the stack in the DFT code, 10 runs (381 atoms): 304 to 565 s each on 16 vCPUs (AMD EPYC, Intel Xeon)."]}